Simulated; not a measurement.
{"formula": "RbPdVS4", "space_group": "I4/mcm", "property": "electric field gradients and quadrupole couplings", "method": {"name": "r²SCAN+rVV10", "program": "dft", "known_error": "In our tests on 74 crystals, 83 quadrupole couplings of various elements lay typically 10% from the measured ones, and within 25% four times in five, though small ones can be far off."}, "notes": ["The gradients are for atoms at rest. Vzz is the tensor's principal value of largest size. A coupling is the size of eQVzz/h, for the isotope's tabulated quadrupole moment Q (Stone, IAEA, INDC(NDS)-0833, 2021).", "The remaining notes are on the crystal's structure and ground state.", "The gap in r²SCAN+rVV10 is typically 20 to 30% too narrow, by our tests."], "structure": {"cell": {"a": 8.245, "c": 11.448}, "sites": [["Rb", "4a", 0, 0, 0.25], ["Pd", "4d", 0, 0.5, 0], ["V", "4b", 0, 0.5, 0.25], ["S", "16l", 0.1477, 0.6477, 0.1375]], "relaxed_in": "r²SCAN+rVV10", "starting_structure": "a calculated one from the Open Quantum Materials Database"}, "values": {"sites": {"Rb": {"Vzz_1e21_V_per_m2": 2.97, "asymmetry": 0.0, "isotope": "87Rb", "quadrupole_coupling_size_MHz": 9.58, "highest_NQR_line_MHz": 4.79}, "Pd": {"Vzz_1e21_V_per_m2": null}, "V": {"Vzz_1e21_V_per_m2": 0.118, "asymmetry": 0.0, "Vzz_axis": "along c", "isotope": "51V", "quadrupole_coupling_size_MHz": 0.148, "highest_NQR_line_MHz": 0.032}, "S": {"Vzz_1e21_V_per_m2": 11.3, "asymmetry": 0.16, "isotope": "33S", "quadrupole_coupling_size_MHz": 18.9, "highest_NQR_line_MHz": 9.5}}}, "ground_state": {"method": "r²SCAN+rVV10", "program": "dft", "energy_above_hull_meV_per_atom": 0, "magnetic_order": "none"}, "notes_on_the_results": {"notes": ["In 10²¹ V/m², Vzz comes out as −13.0 (asymmetry 0.33) at Pd. That isn't given as a value, since it's what is left of large parts that cancel, on which our codes have disagreed.", "By Löwdin's projections, V's d orbitals hold 3.78 electrons, and dxy + dx²−y² − (dxz + dyz)/2 − dz² is +0.09, with z along the axis of Vzz. These counts move charge from anions to cations, so they compare only between sites with like neighbours, and to about 0.03 electron. A positive imbalance makes Vzz more positive, but uneven p orbitals, which aren't counted, often outweigh it."]}, "run_times": {"this_property": ["r²SCAN+rVV10 single point with electric field gradients (14 atoms, 5×5×5 k-mesh): 39 s on 4 vCPUs (Intel Xeon).", "r²SCAN+rVV10 single point (14 atoms, 5×5×5 k-mesh): 49 s on 4 vCPUs (Intel Xeon).", "Together these used 5.9 vCPU-minutes."]}}